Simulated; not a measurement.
{"formula": "In3GaSb4", "space_group": "P-43m", "property": "orbital make-up of the electronic states", "method": {"name": "r²SCAN+rVV10, with Löwdin's projections of the states", "program": "our DFT code", "known_error": "In our tests on 61 crystals, our DFT code and VASP agreed within 0.05 eV on a centre and 1 point on a share nine times in ten, but another choice of orbitals often changes a share by 10 to 60% of itself, and typically moves a centre by 0.1 eV, or by 0.3 for an early metal's d and 0.7 for a metal's p."}, "notes": ["Our DFT code projects the states on free atoms' orbitals, made orthogonal by Löwdin's method, and our own script averages over energy, so counts and shares are approximate.", "A shell's centre is the mean energy of the middle 80% of its filled states, over all its element's atoms, and its marks are the means around their 10% and 90% points. Its count includes its share of the bonds, so a formally empty shell has one too.", "Energies are from the valence-band top, and states are counted down to −17 eV. A shell may have gaps between its marks, so its centre is a mean and needn't be a level. Weight in a distant band can pull a mark far out, and the centre too.", "The shares of the highest filled and the lowest empty state are means over any states that are degenerate with them. Those within 0.3 eV can differ, since a flatter band nearby can outweigh that state.", "The rest of the states lies in shells that aren't named, such as most elements' outer s, or in no orbital, as between the atoms.", "These states are calculated without spin–orbit coupling, which would split In 5p and Sb 5p, and could mix or swap the make-up of the band edges.", "The remaining notes are on the crystal's structure and ground state.", "With spin–orbit coupling a gap in r²SCAN+rVV10 is usually too narrow, so it needn't be nearer the real one than the gap without."], "caution": "Some of these results are doubtful; see the notes after them.", "structure": {"cell": {"a": 6.418}, "sites": [["In", "3c", 0, 0.5, 0.5], ["Ga", "1a", 0, 0, 0], ["Sb", "4e", 0.2409, 0.2409, 0.2409]], "relaxed_in": "r²SCAN+rVV10", "starting_structure": "an ordered model of a disordered alloy, made by putting other elements into a structure from the Materials Project or the Crystallography Open Database and relaxing it with the learned potential PET-OMat"}, "values": {"filled_shells": {"In 5s": {"electrons_per_atom": 1.1, "centre_eV": -5.98, "lower_mark_eV": -10.1, "upper_mark_eV": -3.2}, "In 5p": {"electrons_per_atom": 1.9, "centre_eV": null, "lower_mark_eV": null, "upper_mark_eV": -1.1}, "Ga 4s": {"electrons_per_atom": 1.2, "centre_eV": -6.91, "lower_mark_eV": -10.5, "upper_mark_eV": -4.0}, "Ga 4p": {"electrons_per_atom": 2.0, "centre_eV": null, "lower_mark_eV": null, "upper_mark_eV": -1.5}, "Sb 5s": {"electrons_per_atom": 1.5, "centre_eV": -9.43, "lower_mark_eV": -10.6, "upper_mark_eV": -5.8}, "Sb 5p": {"electrons_per_atom": 3.5, "centre_eV": -2.65, "lower_mark_eV": -5.8, "upper_mark_eV": -0.9}}, "shares_within_0.3_eV_of_the_valence_band_top_percent": {"Sb 5p": 80, "In 5p": 15, "Ga 4p": 3, "the rest": 2}, "shares_within_0.3_eV_of_the_conduction_band_bottom_percent": {"In 5s": 32, "Sb 5s": 31, "Ga 4s": 20, "Sb 5p": 12, "In 5p": 2, "Ga 4p": 1, "the rest": 2}, "shares_of_the_highest_filled_state_percent": {"Sb 5p": 84, "In 5p": 12, "Ga 4p": 1, "the rest": 2}, "shares_of_the_lowest_empty_state_percent": {"In 5s": 38, "Sb 5s": 37, "Ga 4s": 22, "Sb 5p": 2, "the rest": 2}}, "ground_state": {"method": "r²SCAN+rVV10", "program": "our DFT code", "energy_above_hull_meV_per_atom": 12, "magnetic_order": "none"}, "notes_on_the_results": {"notes": ["Part of In 5p lies far down, among the s bands, which pull its lower mark down to −9.7 eV, and can pull its centre too, which comes out at −3.56 eV, so neither is given as a value.", "Part of Ga 4p lies far down, among the s bands, which pull its lower mark down to −9.6 eV, and can pull its centre too, which comes out at −3.84 eV, so neither is given as a value.", "At the conduction-band bottom the band is so light that few k-points lie near it, so the shares within 0.3 eV of it may be off by 10 points.", "The remaining notes are on the crystal's structure and ground state.", "Another structure of this formula, one from Alexandria in space group I-42m, lies 7 meV per atom below the crystal.", "In r²SCAN+rVV10, a gap as narrow as this crystal's is often half the real one, or less."]}, "run_times": {"this_property": ["Our DFT code, r²SCAN+rVV10 single point with density of states (8 atoms, 5×5×5 k-mesh, 9×9×9 k-mesh for the density of states): 11 s on 16 vCPUs (AMD EPYC)."]}}